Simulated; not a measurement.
{"formula": "CaY3Mg4", "space_group": "P4/mmm", "property": "magnetic ground state among collinear orders", "method": {"name": "r²SCAN", "program": "dft", "known_error": "On metals with no moment on V to Ni or in an f shell in our tests, it told rightly whether a magnet has a net moment or is an antiferromagnet in 4 of 7, gave moments to 7 of 18 that have no magnetic order, and made weak magnets' moments several times too large. Its competing phases and elements may have used any of our builds. Put on one zero, their energies agreed within 0.13 meV per atom in nine of ten, but about one magnetic run in fifty ended in another state."}, "notes": ["The moments are spins alone, and a site's is that within a sphere whose radius is about 0.4 of its atom's shortest bond.", "A label such as Y1 counts that element's sites, in the structure's order."], "caution": "Some of these results are doubtful; see the notes after them.", "values": {"magnetic_order": "ferromagnetic", "kind_of_order_is_decided_in_this_method": false, "net_moment_μB_per_formula_unit": 0.38, "magnetisation_T": 0.02, "site_moments_μB": {"Y1": 0.16, "Y2": -0.07, "Y3": 0.1}, "spin_polarisation_at_fermi_level_percent": -3, "list_of_orders": [{"order": "parallel spins", "energy_meV_per_magnetic_atom": 0}, {"order": "no moments", "energy_meV_per_magnetic_atom": 13.9}]}, "structure": {"cell": {"a": 5.437, "c": 7.717}, "sites": [["Ca", "1a", 0, 0, 0], ["Y", "1b", 0, 0, 0.5], ["Y", "1c", 0.5, 0.5, 0], ["Y", "1d", 0.5, 0.5, 0.5], ["Mg", "4i", 0, 0.5, 0.2555]], "relaxed_in": "r²SCAN", "starting_structure": "a calculated one from the Alexandria database"}, "ground_state": {"method": "r²SCAN", "program": "dft", "energy_above_hull_meV_per_atom": 12}, "notes_on_the_results": {"notes": ["By their coarse meshes of k-points, the list's energies can be several meV off.", "The polarisation is averaged over about 0.1 eV, and is negative since it favours the minority spin.", "The magnetic order is undecided, since a rougher run with opposed spins, which are slight within the atomic spheres, ended near or below parallel spins and wasn't followed up. The values are for the lowest of the other states. DFT often gives a metal weak moments that the real one lacks, so this one's may not be real.", "No state is clearly lower than this one, of those found from seven collinear starts. The list's distances and energies, per magnetic atom, are from rougher runs with fewer k-points, on the structure relaxed from parallel spins. With the full k-points, and relaxed only where that promised a gain, the best other state lies 14.5 meV per magnetic atom higher. One rougher run, whose opposed spins are slight within the atomic spheres, ended 3.0 meV per magnetic atom above parallel spins, and isn't counted among the other states. So parallel spins may lead by less or not at all. The atoms that count as magnetic here are 2/3 of the Y."]}}